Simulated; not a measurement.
{"formula": "MnSb2F12", "space_group": "P-1", "property": "orbital make-up of the electronic states", "method": {"name": "r²SCAN+U+rVV10 (U = 1.7 eV on Mn), with Löwdin's projections of the states", "program": "our DFT code", "known_error": "In our tests on eleven compounds of Cr to Ni, VASP's U, which acts on other orbitals than our DFT code's, gave the d states 1 to 9 points more of the valence edge, in one made the lowest empty state another band's, and moved the d states' centre up by up to 0.4 eV and the anion's p down by up to 0.6 in the five where those were compared, while another choice of orbitals often changes a share by 10 to 60% of itself."}, "notes": ["Our DFT code projects the states on free atoms' orbitals, made orthogonal by Löwdin's method, and our own script averages over energy, so counts and shares are approximate.", "A shell's centre is the mean energy of the middle 80% of its filled states, over all its element's atoms, and its marks are the means around their 10% and 90% points. Its count includes its share of the bonds, so a formally empty shell has one too.", "What a shell has below the lowest energy that is counted, as in the 2s bands of N, O and F, is left out, so its count can be short.", "Energies are from the valence-band top, and states are counted down to −12 eV, or −17 for Sb 5s. A shell may have gaps between its marks, so its centre is a mean and needn't be a level. Weight in a distant band can pull a mark far out, and the centre too.", "The U lowers the filled states of the shell that it acts on and raises the empty ones, so these figures depend on its size.", "The shares of the highest filled and the lowest empty state are means over any states that are degenerate with them. Those within 0.3 eV can differ, since a flatter band nearby can outweigh that state.", "The rest of the states lies in shells that aren't named, such as most elements' outer s, or in no orbital, as between the atoms. Most metals' empty p shells aren't projected on, so their neighbours' counts and shares take in part of that weight.", "These states are calculated without spin–orbit coupling, which would split Sb 5p.", "The remaining notes are on the crystal's structure and ground state.", "In our tests on five chlorides and bromides, the gap in r²SCAN with a U was up to 1.5 eV too narrow. We have tested no fluoride, whose gap may be several eV too narrow.", "r²SCAN+U+rVV10 can choose the wrong magnetic order, or give one to a crystal that really has none."], "structure": {"cell": {"a": 4.988, "b": 5.497, "c": 8.547, "alpha": 74.42, "beta": 89.86, "gamma": 63.13}, "sites": [["Mn", "1a", 0, 0, 0], ["Sb", "2i", 0.2569, 0.5153, 0.7292], ["F", "2i", 0.0337, 0.2583, 0.4536], ["F", "2i", -0.0037, 0.7292, 0.8657], ["F", "2i", 0.0652, 0.2728, 0.7939], ["F", "2i", 0.4473, 0.7431, 0.7125], ["F", "2i", 0.4737, 0.7334, 0.0646], ["F", "2i", 0.4651, 0.7369, 0.3706]], "relaxed_in": "r²SCAN+U+rVV10 (U = 1.7 eV on Mn)", "starting_structure": "a measured one from the Crystallography Open Database"}, "values": {"filled_shells": {"Mn 3d": {"electrons_per_atom": 5.1, "centre_eV": -1.33, "lower_mark_eV": -4.7, "upper_mark_eV": -0.1}, "Sb 5s": {"electrons_per_atom": 0.6, "centre_eV": -8.88, "lower_mark_eV": -9.0, "upper_mark_eV": -7.6}, "Sb 5p": {"electrons_per_atom": 0.8, "centre_eV": -5.54, "lower_mark_eV": -6.2, "upper_mark_eV": -3.5}, "F 2p": {"electrons_per_atom": 5.6, "centre_eV": -3.57, "lower_mark_eV": -6.1, "upper_mark_eV": -2.2}}, "shares_within_0.3_eV_of_the_valence_band_top_percent": {"Mn 3d": 73, "F 2p": 24, "the rest": 3}, "shares_within_0.3_eV_of_the_conduction_band_bottom_percent": {"Sb 5s": 44, "F 2p": 29, "Sb 5p": 1, "the rest": 26}, "shares_of_the_highest_filled_state_percent": {"Mn 3d": 73, "F 2p": 24, "the rest": 2}, "shares_of_the_lowest_empty_state_percent": {"Sb 5s": 43, "F 2p": 27, "the rest": 30}}, "ground_state": {"method": "r²SCAN+U+rVV10", "program": "our DFT code", "energy_above_hull_meV_per_atom": 0, "magnetic_order": "antiferromagnetic"}, "notes_on_the_results": {"notes": ["The remaining notes are on the crystal's structure and ground state.", "Its volume ends 7% smaller than in the measured structure from which it began. The calculation leaves out thermal and zero-point expansion."]}, "run_times": {"this_property": ["Our DFT code, r²SCAN+U+rVV10 single point with density of states (30 atoms, 45 k-points, 462-point k-mesh for the density of states, spin-polarised): 26 s on one H100 GPU."]}}